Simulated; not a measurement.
{"formula": "LaRuAsO", "space_group": "P4/nmm", "property": "relaxed structure and formation energy", "method": {"name": "r²SCAN", "program": "dft", "known_error": "On compounds other than oxides and halides in our tests, it missed measured formation enthalpies by 0.06 eV per atom and volumes by 1.6% on average. Its competing phases and elements may have used any of our builds. Put on one zero, their energies agreed within 0.13 meV per atom in nine of ten, but about one magnetic run in fifty ended in another state."}, "notes": ["A learned potential took the relaxation's first steps, and DFT finished it. No distortion of lower symmetry was looked for, except any that an order of spins or orbitals brings, so the crystal may be unstable against one.", "The hull is built from a list of measured and predicted phases of these elements, in the same method. Most of those were relaxed by a learned potential and then loosely by DFT, which in a few left the potential's cell as it was.", "In our tests the cohesive energies of 22 transition metals missed by 0.4 eV per atom on average, and a compound carries its elements' errors in proportion.", "The states at the Fermi level are averaged over about 0.1 eV."], "caution": "Some of these results are doubtful; see the notes after them.", "structure": {"origin_choice": 2, "cell": {"a": 4.121, "c": 8.586}, "sites": [["La", "2c", 0.25, 0.25, 0.3603], ["Ru", "2a", 0.75, 0.25, 0], ["As", "2c", 0.25, 0.25, 0.8513], ["O", "2b", 0.75, 0.25, 0.5]], "relaxed_in": "r²SCAN", "before_relaxation": {"source": "a calculated one from the Alexandria database", "space_group": "P4/nmm", "origin_choice": 2, "cell": {"a": 4.15, "c": 8.564}, "sites": [["La", "2c", 0.25, 0.25, 0.3607], ["Ru", "2a", 0.75, 0.25, 0], ["As", "2c", 0.25, 0.25, 0.8487], ["O", "2b", 0.75, 0.25, 0.5]]}}, "values": {"formation_energy_eV_per_atom": -2.095, "energy_above_hull_meV_per_atom": 0, "cohesive_energy_eV_per_atom": 6.08, "band_gap_eV": 0.0, "states_at_fermi_level_per_eV_per_atom": 0.21, "unenhanced_sommerfeld_coefficient_mJ_per_K2_per_mol_of_atoms": 0.5, "density_g_per_cm3": 7.54, "volume_Å3_per_atom": 18.23, "magnetic_order": "none", "dimensions_of_bonding": 3, "is_polar": false, "nearest_neighbours_Å": {"La–O": 2.38, "Ru–As": 2.42}, "neighbours": {"La": "4 O at 2.38 Å and 4 As at 3.43 Å", "Ru": "4 As at 2.42 Å and 4 Ru at 2.91 Å [RuAs₄ tetrahedron, angles 106 to 116°]", "As": "4 Ru at 2.42 Å and 4 La at 3.43 Å", "O": "4 La at 2.38 Å"}, "shortest_distances_of_other_pairs_Å": {"La–Ru": 3.72, "La–La": 3.77}, "lowest_mixture_of_other_formulas": [{"formula": "La2O3", "space_group": "P-3m1", "share_of_atoms": 0.417, "formation_energy_eV_per_atom": -3.683, "structure_is_from": "the Materials Project"}, {"formula": "RuAs2", "space_group": "Pnnm", "share_of_atoms": 0.25, "formation_energy_eV_per_atom": -0.451, "structure_is_from": "the Materials Project"}, {"formula": "LaAs", "space_group": "Fm-3m", "share_of_atoms": 0.167, "formation_energy_eV_per_atom": -1.838, "structure_is_from": "the Materials Project"}, {"formula": "Ru", "share_of_atoms": 0.167}], "energy_above_that_mixture_meV_per_atom": -141}, "notes_on_the_results": {"notes": ["Through its 4 As and 4 O, La shares faces with 4 La, edges with 4 La and 4 Ru, and corners with 4 La and 8 Ru. Through its 4 As, Ru shares edges with 4 La and 4 Ru, and corners with 8 La and 4 Ru (Ru–As–Ru 116°).", "The formation energy is relative to double hcp La, hcp Ru, black As (not its usual form) and O₂ molecules.", "Learned potentials relaxed some other structures of this formula and put them higher, and DFT didn't calculate them, so one may still be lower.", "The relaxed crystal is itself among the listed phases.", "No lower state came from starting with parallel spins.", "Its electrons could fill whole bands, but these overlap the next by at least 0.82 eV."]}, "run_times": {"relaxation_and_ground_state": ["The learned potential PET-MAD, first guess at the structure, which DFT may not use (8 atoms): 10 s on 4 vCPUs (Intel Xeon).", "r²SCAN single point, 5 runs (8 atoms): from 9 s (216 k-points, light settings) to 14 s (576 k-points) on 4 vCPUs (AMD EPYC), summing to 59 s.", "r²SCAN relaxation (8 atoms, 294 k-points, 6 steps): 19 s on 4 vCPUs (AMD EPYC).", "r²SCAN single point with band energies (8 atoms, 294 k-points, bands at 160 k-points): 19 s on 4 vCPUs (AMD EPYC).", "Together these used 7.1 vCPU-minutes."]}}